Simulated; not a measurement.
{"formula": "Ta2V3Ru", "space_group": "R-3m", "property": "orbital make-up of the electronic states", "method": {"name": "r²SCAN, with Löwdin's projections of the states", "program": "our DFT code", "known_error": "In our tests on 61 crystals, our DFT code and VASP agreed within 0.05 eV on a centre and 1 point on a share nine times in ten, but another choice of orbitals often changes a share by 10 to 60% of itself, and typically moves a centre by 0.1 eV, or by 0.3 for an early metal's d and 0.7 for a metal's p."}, "notes": ["Our DFT code projects the states on free atoms' orbitals, made orthogonal by Löwdin's method, and our own script averages over energy, so counts and shares are approximate.", "A shell's centre is the mean energy of the middle 80% of its filled states, over all its element's atoms, and its marks are the means around their 10% and 90% points. Its count includes its share of the bonds, so a formally empty shell has one too.", "Energies are from the Fermi level, and states are counted down to −12 eV, or −17 for Ta 5d and V 3d. A shell may have gaps between its marks, so its centre is a mean and needn't be a level. Weight in a distant band can pull a mark far out, and the centre too.", "Densities of states are of both spins, and are converged to about 5%, except beside narrow peaks and in dips. Those at the Fermi level are averaged over about 0.1 eV, so beside a steep edge they take in its tail.", "The rest of the states lies in shells that aren't named, such as most elements' outer s, or in no orbital, as between the atoms. Most metals' empty p shells aren't projected on, so their neighbours' counts and shares take in part of that weight.", "These states are calculated without spin–orbit coupling, which would split Ta 5d."], "structure": {"cell": {"a": 5.044, "c": 12.253}, "sites": [["Ta", "6c", 0, 0, 0.3741], ["V", "9d", 0.5, 0, 0.5], ["Ru", "3a", 0, 0, 0]], "relaxed_in": "r²SCAN", "starting_structure": "a calculated one from the Alexandria database"}, "values": {"filled_shells": {"Ta 5d": {"electrons_per_atom": 4.0, "centre_eV": -2.25, "lower_mark_eV": -4.4, "upper_mark_eV": -0.9}, "V 3d": {"electrons_per_atom": 3.9, "centre_eV": -1.96, "lower_mark_eV": -4.2, "upper_mark_eV": -0.6}, "Ru 4d": {"electrons_per_atom": 7.2, "centre_eV": -3.55, "lower_mark_eV": -4.8, "upper_mark_eV": -2.0}}, "states_at_the_fermi_level_per_eV_per_atom": 0.69, "mean_states_per_eV_per_atom_in_ranges_from_the_fermi_level": {"−1.5 to 0 eV": 0.92, "−0.3 to 0 eV": 0.53, "0 to 0.3 eV": 0.93, "0 to 1.5 eV": 1.08}, "shares_at_the_fermi_level_percent": {"V 3d": 61, "Ta 5d": 22, "Ru 4d": 10, "the rest": 8}, "states_at_the_fermi_level_per_eV_per_atom_of_its_element": {"Ta 5d": 0.45, "V 3d": 0.83, "Ru 4d": 0.4}}, "ground_state": {"method": "r²SCAN", "program": "our DFT code", "energy_above_hull_meV_per_atom": 0, "magnetic_order": "none"}, "notes_on_the_results": {"notes": ["Within 1.5 eV of the Fermi level the density of states, per eV and atom and averaged over about 0.1 eV, is highest (1.69) at the lower end of that range. Within 1.5 eV of the Fermi level it is lowest (0.38) at −0.45 eV."]}, "run_times": {"this_property": ["Our DFT code, r²SCAN single point with density of states (6 atoms, 9×9×9 k-mesh, 16×16×16 k-mesh for the density of states): 15 s on 16 vCPUs (AMD EPYC)."]}}